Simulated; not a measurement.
{"formula": "PdN2", "space_group": "Pa-3", "property": "phonon spectrum", "method": {"name": "harmonic phonons by finite displacements in r²SCAN", "program": "The DFT code for the forces and phonopy 4.13 for the interpolation, with our own scripts for the force constants and sums", "known_error": "In our tests on crystals that r²SCAN makes metals without moments, the entropy at 298 K was typically 2% from the measured one and at worst 13% too low (13 crystals), the highest optical frequency at Γ, without any longitudinal shift, typically 4% and at worst 14% (14), and the zone's boundary wasn't tested."}, "notes": ["The force constants are from frozen waves at 4 distinct wavevectors, on a superlattice that is at least 10 Å across.", "The electrons are smeared by 0.15 eV, which weakens any anomaly that comes from the Fermi surface.", "The sums over the modes are given whether or not the crystal survives to each temperature, and leave out anharmonicity, thermal expansion and the electrons' part.", "The k-points can move a metal's low modes far: in our tests a denser mesh raised one by half in one metal, and made a large imaginary one real in another.", "An instability that the Fermi surface causes between the calculated wavevectors could be missed, as could a weak one to a uniform strain.", "The Debye temperature is that of a Debye spectrum with the same mean frequency, and can lie far from the usual one, which rests on the sound waves.", "The dispersion's lines are in the reciprocal axes of the conventional cell, and run from Γ up to the wave that doubles the primitive cell. A point with * is interpolated, which is least sure for the lowest branches, and can make a real mode imaginary."], "caution": "Some of these results are doubtful; see the notes after them.", "values": {"has_imaginary_modes": false, "highest_frequency_cm-1": 1508, "optical_frequencies_at_gamma_cm-1": [120, 120, 120, 121, 130, 130, 164, 164, 164, 282, 282, 282, 325, 325, 338, 338, 338, 363, 363, 363, 376, 428, 428, 428, 428, 428, 511, 511, 511, 1393, 1418, 1418, 1418], "frequencies_at_zone_boundary_cm-1": {"X": [82, 82, 82, 82, 141, 141, 144, 144, 153, 153, 157, 157, 301, 301, 303, 303, 323, 323, 325, 325, 348, 348, 352, 352, 443, 443, 474, 474, 494, 494, 514, 514, 1439, 1439, 1440, 1440], "M": [115, 115, 115, 115, 135, 135, 135, 135, 167, 167, 167, 167, 275, 275, 275, 275, 319, 319, 319, 319, 347, 347, 347, 347, 484, 484, 484, 484, 515, 515, 515, 515, 1475, 1475, 1475, 1475], "R": [135, 135, 135, 135, 140, 140, 140, 140, 183, 183, 183, 183, 241, 241, 241, 241, 278, 278, 278, 278, 369, 369, 369, 369, 515, 515, 515, 515, 523, 523, 523, 523, 1508, 1508, 1508, 1508]}, "dispersion_cm-1": {"(ζ, 0, 0)": {"ζ = 0": [0, 0, 0, 120, 120, 120, 121, 130, 130, 164, 164, 164, 282, 282, 282, 325, 325, 338, 338, 338, 363, 363, 363, 376, 428, 428, 428, 428, 428, 511, 511, 511, 1393, 1418, 1418, 1418], "ζ = 1/4*": [35, 40, 90, 111, 115, 128, 131, 137, 143, 158, 160, 166, 286, 290, 293, 318, 320, 331, 332, 332, 347, 349, 356, 363, 435, 436, 453, 457, 469, 504, 504, 522, 1414, 1428, 1428, 1432], "ζ = 1/2": [82, 82, 82, 82, 141, 141, 144, 144, 153, 153, 157, 157, 301, 301, 303, 303, 323, 323, 325, 325, 348, 348, 352, 352, 443, 443, 474, 474, 494, 494, 514, 514, 1439, 1439, 1440, 1440]}, "(ζ, ζ, 0)": {"ζ = 0": [0, 0, 0, 120, 120, 120, 121, 130, 130, 164, 164, 164, 282, 282, 282, 325, 325, 338, 338, 338, 363, 363, 363, 376, 428, 428, 428, 428, 428, 511, 511, 511, 1393, 1418, 1418, 1418], "ζ = 1/4*": [53, 81, 105, 118, 121, 129, 131, 138, 149, 153, 164, 164, 281, 283, 298, 303, 315, 319, 330, 331, 341, 345, 347, 360, 457, 459, 462, 476, 486, 500, 517, 517, 1435, 1442, 1444, 1445], "ζ = 1/2": [115, 115, 115, 115, 135, 135, 135, 135, 167, 167, 167, 167, 275, 275, 275, 275, 319, 319, 319, 319, 347, 347, 347, 347, 484, 484, 484, 484, 515, 515, 515, 515, 1475, 1475, 1475, 1475]}, "(ζ, ζ, ζ)": {"ζ = 0": [0, 0, 0, 120, 120, 120, 121, 130, 130, 164, 164, 164, 282, 282, 282, 325, 325, 338, 338, 338, 363, 363, 363, 376, 428, 428, 428, 428, 428, 511, 511, 511, 1393, 1418, 1418, 1418], "ζ = 1/4*": [88, 88, 117, 130, 130, 132, 136, 139, 139, 160, 160, 164, 273, 273, 290, 290, 297, 308, 308, 321, 351, 352, 352, 365, 477, 477, 481, 490, 490, 511, 516, 516, 1454, 1458, 1460, 1460], "ζ = 1/2": [135, 135, 135, 135, 140, 140, 140, 140, 183, 183, 183, 183, 241, 241, 241, 241, 278, 278, 278, 278, 369, 369, 369, 369, 515, 515, 515, 515, 523, 523, 523, 523, 1508, 1508, 1508, 1508]}}, "density_of_states": {"bin_width_cm-1": 100, "percent_of_modes": [4, 29, 12, 21, 12, 10, 0, 0, 0, 0, 0, 0, 0, 0, 11, 0]}, "mean_frequency_cm-1": 421, "mean_frequency_by_element_cm-1": {"Pd": 148, "N": 557}, "debye_temperature_of_the_mean_frequency_K": 807, "widest_gap_cm-1": 869, "branch_groups": [{"branches": 12, "range_cm-1": [0, 183], "kinetic_energy_percent": {"Pd": 93}}, {"branches": 12, "range_cm-1": [241, 376], "kinetic_energy_percent": {"N": 93}}, {"branches": 8, "range_cm-1": [428, 524], "kinetic_energy_percent": {"N": 99}}, {"branches": 4, "range_cm-1": [1393, 1508], "kinetic_energy_percent": {"N": 100}}], "zero_point_energy_meV_per_atom": 78.3, "vibrational_free_energy_meV_per_atom": {"50 K": 78, "100 K": 77, "200 K": 67, "298 K": 50, "600 K": -37, "1000 K": -206}, "vibrational_entropy_J_per_K_mol_atoms": {"50 K": 1.2, "100 K": 5.0, "200 K": 13.2, "298 K": 20.0, "600 K": 34.4, "1000 K": 46.1}, "isochoric_heat_capacity_J_per_K_mol_atoms": {"50 K": 3.1, "100 K": 8.3, "200 K": 15.3, "298 K": 18.5, "600 K": 22.2, "1000 K": 23.7}, "isochoric_specific_heat_at_298_K_J_per_g_K": 0.414, "mean_on_site_force_constant_N_per_m": {"Pd": 162, "N": 398}, "rms_displacement_along_one_axis_at_298_K_Å": {"Pd": 0.071, "N": 0.081}, "rms_displacement_along_one_axis_at_0_K_Å": {"Pd": 0.035, "N": 0.057}}, "structure": {"cell": {"a": 5.03}, "sites": [["Pd", "4a", 0, 0, 0], ["N", "8c", 0.4304, 0.4304, 0.4304]], "relaxed_in": "r²SCAN", "starting_structure": "a calculated one from the Materials Cloud three-dimensional crystals database, as copied in the data set Massive Atomic Diversity"}, "ground_state": {"method": "r²SCAN", "program": "dft", "energy_above_hull_meV_per_atom": 433, "magnetic_order": "none"}, "notes_on_the_results": {"notes": ["The zone's boundary is listed only where a wave doubles the cell. The softest mode there has 84% of its kinetic energy on Pd and 16% on N, and moves the atoms mostly across the wavevector. Pd moves furthest.", "It's calculated as a metal, without LO–TO splitting, so if the real crystal has a gap, the top of each band of modes may be too low.", "The remaining notes are on the crystal's structure and ground state.", "Another structure of this formula, one from the Materials Project in space group Immm, lies 69 meV per atom below the crystal.", "The ground state's bands, in r²SCAN, touch or overlap only slightly, and that functional can close a real gap."]}, "run_times": {"this_property": ["r²SCAN single point (12 atoms, 432 k-points): 7 s on 4 vCPUs (AMD EPYC).", "r²SCAN single point, 16 runs: from 16 s (12 atoms, 432 k-points) to 40 s (24 atoms, 6×6×6 k-mesh) on 16 vCPUs (AMD EPYC), summing to 8.3 min.", "phonopy, phonon spectrum and thermal properties from given force constants (12 atoms): 2 s on 4 vCPUs (Intel Xeon).", "phonopy, phonon density of states from given force constants (12 atoms): 1 s on 4 vCPUs (Intel Xeon).", "phonopy, phonon dispersion from given force constants (12 atoms): 2 s on 4 vCPUs (Intel Xeon).", "Together these used 2.2 vCPU-hours."]}}